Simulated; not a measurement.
{"material": "amorphous Si₅₃Na₂₆Zr₁₂Ti₉ oxide", "nominal_atomic_percent": {"Na": 9.96, "O": 61.69, "Si": 20.31, "Ti": 3.45, "Zr": 4.6}, "how_its_cells_were_made": "The learned potential PET-MAD-S 1.6 cooled 6 melts of about 100 atoms (starting temperature 4000 to 4300 K) at 88 to 95 K/ps, with its pressure corrected to DFT's, to 45% of their starting temperature, and then to 300 K in a few ps. VASP, in r²SCAN+rVV10 without spin, then relaxed each glass's atoms and volume at 0 K. Springs kept the hot anions from pairing. So fast a quench leaves more disorder than a real glass has, and the composition may really crystallise or unmix.", "cell": "Number 5 of 6. One cell's values scatter about the glass's.", "atoms_in_the_cell": {"Na": 10, "O": 61, "Si": 20, "Ti": 3, "Zr": 5}, "structure": {"method": "A learned potential's quench, last relaxed in r²SCAN+rVV10 by our DFT code.", "cubic_cell_side_angstrom": 11.168, "positions_angstrom": {"Na": [[3.91, 3.3, 6.51], [6.71, 4.44, 3.24], [9.97, 9.34, 3.49], [7.98, 9.23, 10.78], [10.21, 3.87, 8.52], [9.13, 6.38, 5.02], [9.66, 2.78, 2.59], [7.42, 9.2, 5.36], [10.53, 10.56, 8.36], [6.04, 1.89, 8.6]], "O": [[4.55, 2.14, 10.74], [8.23, 6.72, 1.29], [9.05, 11.04, 10.22], [6.28, 5.97, 9.03], [2.44, 5.12, 5.76], [5.78, 11.16, 4.79], [4.65, 6.99, 11.09], [6.4, 8.59, 1.23], [9.31, 10.61, 5.29], [4.2, 3.97, 8.67], [2.26, 2.45, 9.63], [4.82, 9.28, 6.46], [4.56, 6.75, 7.3], [8.36, 4.86, 10.5], [3.49, 4.62, 10.9], [2.03, 8.71, 10.79], [0.52, 10.07, 1.69], [2.69, 10.95, 9.42], [3.96, 8.66, 8.88], [3.3, 0.16, 5.78], [8.61, 7.21, 9.45], [5.86, 6.35, 2.39], [3.12, 4.97, 3.26], [2.3, 8.29, 6.92], [10.6, 7.37, 2.45], [7.81, 4.39, 5.28], [1.03, 2.77, 2.15], [0.23, 3.82, 6.51], [7.82, 8.07, 3.49], [10.51, 7.33, 0.03], [3.98, 9.65, 3.93], [6.71, 2.34, 4.23], [5.02, 4.95, 5.19], [10.35, 1.05, 1.22], [2.17, 0.8, 0.6], [1.74, 0.44, 3.57], [0.26, 4.94, 4.17], [5.14, 3.83, 1.62], [4.42, 9.71, 11.12], [1.9, 2.26, 5.46], [10.96, 5.93, 8.93], [8.34, 1.8, 6.22], [10.44, 1.97, 4.63], [9.57, 2.56, 10.47], [7.31, 7.12, 6.18], [5.83, 1.05, 2.17], [1.7, 8.31, 3.34], [7.79, 3.16, 1.4], [6.93, 2.61, 10.38], [10.84, 1.19, 6.82], [2.33, 6.35, 8.75], [4.07, 1.83, 4.0], [6.14, 3.07, 6.79], [3.76, 7.16, 4.55], [10.31, 4.98, 1.47], [3.82, 8.03, 1.98], [1.99, 6.15, 1.3], [0.22, 6.47, 6.31], [0.28, 0.81, 9.93], [10.99, 8.39, 8.74], [8.26, 4.99, 7.86]], "Si": [[9.58, 0.93, 5.67], [7.08, 7.43, 2.26], [0.81, 5.13, 5.66], [3.26, 8.29, 3.53], [2.72, 1.14, 4.6], [4.87, 8.4, 0.76], [8.23, 3.32, 11.01], [5.6, 1.28, 3.74], [9.82, 6.51, 1.34], [3.64, 5.54, 4.71], [3.63, 3.25, 10.02], [4.47, 10.32, 5.3], [7.87, 5.73, 9.21], [10.24, 7.19, 9.57], [3.18, 9.52, 10.04], [10.02, 0.99, 10.79], [7.26, 2.93, 5.69], [0.33, 2.34, 5.84], [1.87, 0.97, 10.2], [3.86, 8.22, 7.29]], "Ti": [[1.03, 7.18, 7.85], [0.92, 0.72, 1.9], [5.91, 2.42, 0.88]], "Zr": [[6.51, 5.57, 6.67], [1.09, 8.19, 1.39], [4.2, 5.98, 9.26], [4.09, 5.58, 1.5], [1.0, 4.67, 2.33]]}}, "density": {"method": "The volume that VASP's r²SCAN+rVV10 gave after the learned potential's quench.", "known_error": "It was 4% from the measured density (root mean square) in 45 oxide glasses and dense films.", "g_per_cm3": 2.82}, "thermal_conductivity": {"method": "Calculated by the harmonic theory of Allen and Feldman, in r²SCAN+rVV10 without spin, by our plane-wave PAW DFT code. That relaxed the cell's atoms again at its volume, to 0.003 eV/Å, and found its force constants by perturbation theory, at 500 eV and Γ. They were interpolated to 4×4×4 wavevectors, with the long-ranged forces of the Born charges. A mode's diffusivity sums its couplings to the others by the heat flux, and we gave that sum's delta function a Gaussian's standard deviation of 1.3 meV, which is four spacings of the lower half of the modes. The modes have Bose–Einstein statistics, and the structure is frozen at every temperature. Anharmonicity, the long free paths of sound waves, any electrons' heat and a film's interfaces are left out.", "known_error": "It usually reads low, and it failed its check on films. For about 55 bulk oxide glasses at room temperature, it gave a median 0.8 of the measured value, and 0.65 to 1.1 for eight in ten. About a quarter of those were measured as diffusivities, which we multiplied by our own heat capacities. For 19 oxide and nitride films the median was 0.8 too, but that range was 0.5 to 1.6, and it predicted the changes between one laboratory's films no better than assuming none. In–Zn and In–Ga–Zn oxides read 0.45 to 0.75, and no oxide of Hf or Zr could be checked. Other temperatures are nearly unchecked, and the cold values can be much lower still, as Si₃N₄'s was at 100 K.", "at_300_k_w_per_m_k": 0.731, "along_x_y_and_z_at_300_k_w_per_m_k": [0.811, 0.723, 0.66], "by_temperature_w_per_m_k": {"100 K": 0.386, "150 K": 0.523, "200 K": 0.616, "250 K": 0.683, "300 K": 0.731, "400 K": 0.797, "500 K": 0.838, "600 K": 0.864}}, "dielectric_response": {"method": "Perturbation theory in r²SCAN+rVV10 by our DFT code, on a shifted 2×2×2 mesh, with the ions' part from the harmonic modes at Γ. One soft mode can dominate that part in a cell.", "known_error": "These weren't themselves checked against measurements. In 356 oxide cells both constants were a median 2% above those of a method in VASP, whose static constant erred by about 25% against measured oxides. That one was 1.6 to 1.8 times too high for five of nine films with much La or Zr, and only 0.4 to 0.6 of the four highest measured constants, those of Nb₂O₅, SrTa₂O₆, LaLuO₃ and a bismuth borate.", "electronic_dielectric_constant": 2.64, "static_dielectric_constant": 8.27, "mean_born_charges_e": {"Na": 1.12, "O": -1.77, "Si": 3.11, "Ti": 4.15, "Zr": 4.44}}, "run_times": ["r²SCAN+rVV10 relaxation, perturbation theory with a field and Allen–Feldman sums in our DFT code (99 atoms): 520 s on 16 vCPUs (AMD EPYC)."]}